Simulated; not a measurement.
{"step": "Al(N(CH3)2)2F* → Al(N(CH3)2)F* + N(CH3)2*", "face": "Al₃Ta(110)", "about": "Part of a network of reactions for the thermal atomic layer deposition of Al3Ta on itself. The slab was cut from the crystal at rev-vdW-DF2's lattice (a = 3.846, c = 8.550 Å), and is 8.1 Å thick, with its lowest 57% of atoms held and Al outermost. In rev-vdW-DF2 it had the lowest surface energy of 23 endings of 9 low-index faces that aren't polar, each in its smallest cell, at chemical potentials midway between those of the film's equilibria with its two neighbouring solids. In rev-vdW-DF2's tests of this slab with Cl, CO and an adatom, a finer k-mesh than the energies' moved an energy of adsorption by up to 0.01 eV (0.7%), a wider cell (where the site was the same) by 0.01 eV (0.6%), and more held layers by 0.04 eV (2.3%), where the percentages are of those energies' mean size.", "method": "Plane-wave PAW DFT in our DFT code. rev-vdW-DF2 made the structures and vibrations, from starts that learned potentials proposed, and r²SCAN+rVV10, optB88-vdW and RPBE are single points on those structures. optB88-vdW is close kin to rev-vdW-DF2, so their agreement shows little, and RPBE has no dispersion, so it binds large fragments too weakly. A star marks what is adsorbed. Each fragment is alone in its cell on a clean face, where a film that grows is crowded and rough. Energies are electronic, with no zero-point energy unless they say so. The slab is Al66Ta18, with its lowest 48 atoms held, in a cell of 1.40 nm² by 27.5 Å, with a dipole correction. Its k-mesh is 2×2 shifted for structures and 3×3 for energies, which are extrapolated from a Gaussian smearing of 0.2 eV. Each energy had a search for lower electronic states. rev-vdW-DF2's also tested for a magnet, and the other methods have spin only where it found one. Wavenumbers are with the slab held still, so by the reduced mass the stretch of a bond to one of its atoms is too low, by up to about half where that atom is much the lighter. Reactants and products are each at their lowest found, and apart, from runs that aren't among those timed here. Free molecules and solids were relaxed in rev-vdW-DF2 too, in cells and meshes of their own, and each method has one cutoff for them and the slab. Atoms count as bonded within 1.22 times the sum of their covalent radii plus 0.1 Å, and hollows of different stacking aren't told apart.", "search": "The learned potential PET-MAD began 18 scans and 40 guesses with the bonds half made, and refined the lowest, which it also tried at 24 other places. Another learned potential climbed from 32 copies of the lowest tops. DFT tried 3 of the lowest paths, and a lower one may exist. Moves between sites and conformers are taken to be faster than the step. One calculator jumped between all these structures, which is the likely cause of any warning on its trajectory's energy.", "known_errors": ["Against 15 barriers of small molecules on Ru, Rh, Ir and NiAl, derived from measurements (three are those of functionals that match molecular beams, one of them RPBE), the mean absolute error was 0.41 eV (46% of the mean size) in rev-vdW-DF2, 0.50 (55%) in r²SCAN+rVV10, 0.35 (39%) in optB88-vdW and 0.16 (18%) in RPBE. On average rev-vdW-DF2 put the 7 from the gas 0.56 eV (77%) too low, the 5 splittings on the surface 0.29 eV (31%) too low and the 3 recombinations 0.28 eV (22%) too high. In rev-vdW-DF2, 29 differences between them of over 0.2 eV (0.87 on average) were 58% off, and 86% had the right sign. So rev-vdW-DF2 missed our pass mark (0.2 eV and 25%, with differences under 50% off and 85% right in sign). RPBE met it. Trends between faces are barely tested. No measured case had a halogen, a precursor or a large ligand, or was on Mo or a silicide.", "In all 26 whole reactions that were checked against tabulated enthalpies (of metal halides, carbonyls and RuO₄), all four methods put the way from the gaseous precursor to the film too far uphill, by a mean 1.6 to 1.9 eV a molecule (47% to 57% of the mean size). Their spread doesn't show this error, and how it's shared among the steps is unknown.", "A random 162 steps were searched again on PET-MAD alone, about three times as hard and from another seed. In rev-vdW-DF2 its top was over 0.1 eV lower (about 14% of a typical barrier) in 24, and that much higher in 11. Only 10 of the lower ones were converged saddles that lead to the products, and those were at most 0.5 eV lower.", "As a test of the program alone, VASP made r²SCAN+rVV10 single points on the same structures for 1099 steps of smaller fragments without spin. Its barriers differed from our DFT code's by a mean 0.004 eV (0.6% of their mean size), and by at most 0.03."], "outcome": "The top is a saddle that was converged on DFT's forces, with a negative curvature along its mode. DFT relaxations from its two sides gave the structures before and after it. Those could stop at 0.05 eV/Å, so either may be a shelf and no true minimum.", "top_above_the_reactants_eV": {"rev-vdW-DF2": 0.99, "r²SCAN+rVV10": 1.07, "optB88-vdW": 0.99, "RPBE": 0.99, "range": "0.08 eV, 8% of their mean size (0.08 eV without RPBE)"}, "top_above_the_free_molecule_eV": {"rev-vdW-DF2": -2.11, "r²SCAN+rVV10": -2.3, "optB88-vdW": -2.12, "RPBE": -0.66, "range": "1.64 eV, 91% of their mean size (0.19 eV without RPBE)", "signs": "agree"}, "reaction_energy_eV": {"rev-vdW-DF2": 0.48, "r²SCAN+rVV10": 0.58, "optB88-vdW": 0.51, "RPBE": 0.31, "range": "0.27 eV, 57% of their mean size (0.10 eV without RPBE)", "signs": "agree"}, "rates": {"about": "By transition-state theory, at kT/h over the highest in free energy of the top and the two sides, with no tunnelling, diffusion or count of equivalent paths. Where two fragments meet, a constant is per site, and is to be multiplied by both coverages. The adsorbate's atoms vibrate harmonically on a rigid slab, with imaginary modes and those under 50 cm⁻¹ raised to that, which understates the entropy of what is loosely bound.", "°C": [200, 300, 400], "forward": {"rev-vdW-DF2_zero_point_change_to_the_top_eV": -0.02, "rev-vdW-DF2_prefactor_over_the_top_at_300_°C_per_s": "1.4e+13", "log10_rate_constant_per_s": {"rev-vdW-DF2": [2.9, 4.7, 6.0], "r²SCAN+rVV10": [2.0, 4.0, 5.4], "optB88-vdW": [2.8, 4.6, 5.9], "RPBE": [2.8, 4.6, 5.9], "range": [0.9, 0.7, 0.6], "range_without_RPBE": [0.9, 0.7, 0.6]}}, "backward": {"rev-vdW-DF2_zero_point_change_to_the_top_eV": -0.01, "rev-vdW-DF2_prefactor_over_the_top_at_300_°C_per_s": "1.4e+12", "log10_rate_constant_per_s": {"rev-vdW-DF2": [6.8, 7.7, 8.4], "r²SCAN+rVV10": [7.0, 7.9, 8.5], "optB88-vdW": [7.0, 7.9, 8.5], "RPBE": [4.9, 6.2, 7.0], "range": [2.1, 1.7, 1.5], "range_without_RPBE": [0.2, 0.2, 0.1]}}, "from_the_gas": {"about": "Of an ideal gas that is trapped at every collision, and then either leaves or takes this step, on 15 sites a nm².", "collisions_per_site_and_s_at_10_Pa": [7000.0, 6300.0, 5800.0], "log10_chance_per_collision": {"rev-vdW-DF2": [0.0, 0.0, 0.0], "r²SCAN+rVV10": [0.0, 0.0, 0.0], "optB88-vdW": [0.0, 0.0, 0.0], "RPBE": [-0.4, -1.4, -2.1], "range": [0.4, 1.4, 2.1], "range_without_RPBE": [0.0, 0.0, 0.0]}}}, "in_rev-vdW-DF2": {"apart": {"Al(N(CH3)2)2F*": "Al to 3 Al and 1 Ta; N to 1 Al (×2); F to 1 Al", "Al(N(CH3)2)F*": "Al to 4 Al and 1 Ta; N to 1 Al", "N(CH3)2*": "N to 2 Al"}, "along_the_path": {"before": {"eV_against_the_top_on_the_structures_mesh": -0.62, "parting_Al1–N6_Å": 1.97, "bonded": "Al to 2 Al and 1 Ta; N to 1 Al (×2)"}, "top": {"eV_against_the_top_on_the_structures_mesh": 0.0, "parting_Al1–N6_Å": 2.76, "bonded": "Al to 2 Al and 1 Ta; N to 1 Al (×2)"}, "after": {"eV_against_the_top_on_the_structures_mesh": -0.45, "parting_Al1–N6_Å": 3.68, "bonded": "Al to 4 Al and 1 Ta; N to 2 Al; N to 1 Al"}}, "at_the_top": {"bonds_to_the_slab_Å": {"Al1–Ta(s)": [2.7], "Al1–Al(s)": [2.74, 2.76], "N6–Al(s)": [1.95], "N15–Al(s)": [2.01]}, "own_bonds_Å": {"C2–N6": 1.47, "N6–C7": 1.47, "Al1–N15": 1.96, "C11–N15": 1.48, "N15–C16": 1.48, "Al1–F20": 1.69}, "bader_charge_e": -1.16, "bader_charges_e": {"Al1": 1.44, "C2": 0.3, "N6": -1.41, "C7": 0.31, "C11": 0.31, "N15": -1.51, "C16": 0.28, "F20": -0.89}, "work_function_eV": {"clean": 4.01, "with_it": 3.75}, "d_band_centre_of_the_bonded_atoms_when_clean_eV": 0.47, "largest_move_of_a_slab_atom_Å": 0.18, "wavenumbers_cm-1": "184i 74 76 89 106 135 152 178 197 199 203 212 231 247 268 272 285 293 315 352 461 472 508 747 891 899 1024 1025 1072 1073 1095 1105 1117 1137 1206 1209 1383 1385 1406 1409 1412 1415 1425 1434 1438 1443 1451 1459 2863 2866 2878 2900 2919 2932 2944 2954 2972 2976 2986 3024", "structure_Å": "Al1 0.00 0.00 1.50; C2 -2.87 -0.35 2.52; H3 -2.75 0.55 1.89; H4 -3.95 -0.49 2.68; H5 -2.40 -0.13 3.50; N6 -2.27 -1.53 1.88; C7 -2.47 -2.69 2.75; H8 -2.12 -3.61 2.26; H9 -3.54 -2.83 2.98; H10 -1.94 -2.57 3.71; C11 0.89 -2.51 2.92; H12 0.56 -2.17 3.92; H13 0.08 -3.09 2.45; H14 1.75 -3.19 3.05; N15 1.28 -1.37 2.07; C16 2.45 -0.71 2.68; H17 2.20 -0.35 3.69; H18 3.31 -1.40 2.75; H19 2.76 0.16 2.07; F20 -0.24 0.96 2.87; Ta(s) -0.05 0.29 -1.19; Al(s) 1.43 -1.88 0.13; Al(s) -1.52 -1.84 0.11"}}, "notes": ["No barrier was sought between the gas and its adsorbed state."], "run_times": ["a search for a fragment's poses with the learned potential PET-MAD (104 atoms): 947 s on 16 vCPUs (Intel Xeon).", "a search for a step's saddles with the learned potential PET-MAD (104 atoms): 1,151 s on 16 vCPUs (AMD EPYC).", "rev-vdW-DF2 search for a saddle and its ends in our DFT code, with the learned potential PET-MAD choosing the steps (104 atoms): 1,065 s on 16 vCPUs (AMD EPYC).", "rev-vdW-DF2 relaxation of a slab in our DFT code (84 atoms): 35 s on 16 vCPUs (AMD EPYC).", "rev-vdW-DF2 single point on a slab in our DFT code, with a search for lower electronic states, 3 runs (84 to 104 atoms): 17 to 880 s each on 16 vCPUs (AMD EPYC, Intel Xeon).", "r²SCAN+rVV10 single point on a slab in our DFT code, with a search for lower electronic states, 2 runs (84 to 104 atoms): 101 to 187 s each on 16 vCPUs (AMD EPYC).", "optB88-vdW single point on a slab in our DFT code, with a search for lower electronic states, 2 runs (84 to 104 atoms): 38 to 61 s each on 16 vCPUs (AMD EPYC).", "RPBE single point on a slab in our DFT code, with a search for lower electronic states, 2 runs (84 to 104 atoms): 43 to 52 s each on 16 vCPUs (AMD EPYC).", "searches for saddles and their ends with a learned potential, and not DFT (104 atoms): 53 s on one shared H100.", "rev-vdW-DF2 force constants of an adsorbate by finite differences in our DFT code, 4 runs (104 atoms): 441 to 1,864 s each on 16 vCPUs (AMD EPYC, Intel Xeon)."]}